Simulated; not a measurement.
{"series": "Selective deposition: a molecule's loss from a layer of each inhibitor on bare W(110), by H₂O [water]", "what_changes": "the inhibitor", "about": "These values are gathered from the members' own records, and the series may have further members that aren't given here. A pair of members is compared in the methods that have both. The methods disagree on it if two put it in opposite orders, each by more than any stated margin, and it's otherwise too close to tell if one is within that margin. Signs are counted likewise. A percentage is null where the mean size is within the margin. Agreement between methods doesn't show that they're right.", "quantities": [{"quantity": "the energy of the fastest reaction's top, from the reactants, in eV", "methods_and_checks": ["Each member is the first loss from one small, full layer, of a molecule from its better-held half (or of the nearest pairs, for a disulfide). A molecule's going back as it came is left out of the losses by heat. Which sorts were searched depends on what lies near those molecules, such as a proton of the face's, so a difference between members may be their packings' doing. A lower path, or another reaction altogether, may exist. Plane-wave PAW DFT on slabs in the DFT code. Learned potentials proposed the structures, r²SCAN+rVV10 converged them, and any other method is a single point on those. Energies have no zero-point terms. The fastest of the searched reactions is taken for each member, by transition-state theory at 250 °C and 10 Pa, so its sort can change along the series. No rate can exceed the gas's collisions with a site. A star marks what is bound to the surface, and an amorphous face is one small patch, whose sites may not be typical. A product can fall back until its by-product leaves, or until a further step uses it up, which is assumed to take a second. An H atom that splits off an arriving molecule on a metal is assumed not to return. This method's transition states missed our check against measurements: r²SCAN+rVV10 put 18 of 19, mostly of small molecules on silicon and metals, lower against the gas than experiments do, and was off by 0.38 eV on average (76% of their mean size, or 3.7 decades in a rate at 250 °C), and rev-vdW-DF2 by 0.30 eV (59%). A second check judged r²SCAN+rVV10's mean errors by pass marks that we fixed beforehand. Its measurements are mostly of small molecules, and its desorptions mostly of weakly bound ones, near 200 K. The 55 free-energy barriers to desorption from metals were 22% off, mostly too high, which passes, but is no better than guessing one value for all (rev-vdW-DF2 was 30% off, mostly too low, and misses). Without Au and Ag r²SCAN+rVV10's error is 32%, which would miss. The 31 on bare oxides and graphite were 18% off, which passes (rev-vdW-DF2 was 29% off, and misses). The 20 prefactors of desorption were 1.5 decades off, mostly too high, which only just passes, but is no better than guessing one value for all. The 16 free-energy barriers to a first reaction on metals were 26% off, mostly too low, which misses (rev-vdW-DF2 was 26% off, mostly too low, and misses). The 14 free-energy barriers to a layer's decomposition on metals were 51% off, mostly too high, which misses, and is no better than guessing one value for all (rev-vdW-DF2 was 50% off, and misses). The worst was four times too high, in a perfect layer that left its fragments no free site, and 3 more layers gave no value. The 10 chances that a precursor reacts at a collision were 4.2 decades off, too high in 8, which misses, and is no better than guessing one value for all (rev-vdW-DF2 was 4.0 decades off, too high in 8, and misses). About half of those references are our estimates from the dose that saturates a face, whereas the calculation is for its best site. The 12 chances that H₂ or CH₄ reacts at a collision with a metal were 1.6 decades off, too high in 12, which passes (rev-vdW-DF2 was 1.0 decades off, too high in 10, and passes). The 43 full layers' densities were 27% off, which misses. On metals the outcome was right for 42 of 43 molecules that react on heating, and 18 of 27 that leave whole, which misses. Another 5 of its slowest cases hadn't ended. No rate was checked for a precursor of Mo, Ru or Hf, on a native oxide, or for any precursor on a layer. These are calculated steps on ideal slabs, and no forecast of whether or where a film grows, even where the methods agree. A rule that we built on such steps called 22 of 50 published cases of selective deposition rightly (44%), where always saying “no selectivity” gets 25."], "members": [{"member": "AcOH [acetic acid]", "note": "C₂H₃O₂* + H₂O → AcOH + OH*. Its saddle is DFT's version of a proposed path's top, and wasn't joined to the reactants and the product, so a higher one may lie on the way. Its cell is the wider one. The layer is crowded, in that its weakest molecule gains 1.5 eV less than a lone one in r²SCAN+rVV10. Any one molecule's loss can relieve that, so a fast loss may only thin the layer.", "r²SCAN+rVV10": 1.99, "rev-vdW-DF2": 2.13, "optB88-vdW": 2.13}, {"member": "BuCCH [1-hexyne]", "note": "C₆H₉* + H₂O → BuCCH + OH*. In r²SCAN+rVV10 its products lie 1.95 eV above that top, which can matter more to its rate. Another path is quicker, but mostly turns back (C₆H₉* + H₂O → BuCCH + OH*). Its cell is the wider one. The layer is crowded, in that its weakest molecule gains 1.4 eV less than a lone one in r²SCAN+rVV10. Any one molecule's loss can relieve that, so a fast loss may only thin the layer. ", "r²SCAN+rVV10": 0.36, "rev-vdW-DF2": 0.47, "optB88-vdW": 0.5}, {"member": "BuNH₂ [butylamine]", "note": "C₄H₁₀N* + H₂O → BuNH₂ + OH*. Its cell is the wider one. The layer is crowded, in that its weakest molecule gains 0.7 eV less than a lone one in r²SCAN+rVV10. Any one molecule's loss can relieve that, so a fast loss may only thin the layer.", "rev-vdW-DF2": 0.59, "optB88-vdW": 0.52}, {"member": "BuPO₃H₂ [butylphosphonic acid]", "note": "C₄H₁₀O₃P* + H₂O → BuPO₃H₂ + OH*. Bonds other than its own changed too, and the energies include that. In r²SCAN+rVV10 its products lie 1.38 eV above that top, which can matter more to its rate. Its cell is the wider one. The layer is crowded, in that its weakest molecule gains 0.5 eV less than a lone one in r²SCAN+rVV10. Any one molecule's loss can relieve that, so a fast loss may only thin the layer. At the end of the path of C₄H₁₀O₃P* + H₂O → BuPO₃H₂ + OH*, what should leave has given a proton back to the co-reactant. So that state isn't the equation's products, and no energy is given for those on the surface. ", "r²SCAN+rVV10": 0.64, "rev-vdW-DF2": 0.75}, {"member": "CF₃COOH [trifluoroacetic acid]", "note": "C₂F₃O* + H₂O → C₂HF₃O + OH*. In r²SCAN+rVV10 its products lie 0.99 eV above that top, which can matter more to its rate. Its cell is the wider one. The layer is crowded, in that its weakest molecule gains 0.9 eV less than a lone one in r²SCAN+rVV10. Any one molecule's loss can relieve that, so a fast loss may only thin the layer. ", "r²SCAN+rVV10": -0.12, "rev-vdW-DF2": 0.04, "optB88-vdW": 0.04}, {"member": "C₆H₆ [benzene]", "note": "C₆H₅* + H₂O → C₆H₆ + OH*. In r²SCAN+rVV10 its products lie 0.87 eV above that top, which can matter more to its rate. Its cell is the wider one. The face has rearranged under the bound molecule, in that 5 of its W–C bonds parted. The binding includes that, and no barrier to it was searched for. The layer is crowded, in that its weakest molecule gains 0.5 eV less than a lone one in r²SCAN+rVV10. Any one molecule's loss can relieve that, so a fast loss may only thin the layer. ", "r²SCAN+rVV10": -0.29, "rev-vdW-DF2": -0.19, "optB88-vdW": -0.15}, {"member": "EtOH [ethanol]", "note": "C₂H₅O* + H₂O → EtOH + OH*. Its cell is the wider one. The face has rearranged under the bound molecule, in that 1 of its W–O bonds parted. The binding includes that, and no barrier to it was searched for. The layer is crowded, in that its weakest molecule gains 1.1 eV less than a lone one in r²SCAN+rVV10. Any one molecule's loss can relieve that, so a fast loss may only thin the layer. ", "r²SCAN+rVV10": -0.53, "rev-vdW-DF2": -0.34, "optB88-vdW": -0.36}, {"member": "EtSH [ethanethiol]", "note": "C₂H₅S* + H₂O → EtSH + OH*. In r²SCAN+rVV10 its products lie 1.19 eV above that top, which can matter more to its rate. Its cell is the wider one. The layer is crowded, in that its weakest molecule gains 0.4 eV less than a lone one in r²SCAN+rVV10. Any one molecule's loss can relieve that, so a fast loss may only thin the layer. ", "r²SCAN+rVV10": 0.28, "rev-vdW-DF2": 0.42, "optB88-vdW": 0.38}, {"member": "Hhfac [hexafluoroacetylacetone (enol)]", "note": "C₅HF₆O₂* + H₂O → Hhfac + OH*. In r²SCAN+rVV10 its products lie 3.52 eV above that top, which can matter more to its rate. Its cell is the wider one. ", "r²SCAN+rVV10": -0.49, "rev-vdW-DF2": -0.4, "optB88-vdW": -0.39}, {"member": "MeSH [methanethiol]", "note": "CH₃S* + H₂O → MeSH + OH*. A stretch of its way has no located saddle, and a higher one may lie there. Its cell is the wider one. The layer is crowded, in that its weakest molecule gains 1.6 eV less than a lone one in r²SCAN+rVV10. Any one molecule's loss can relieve that, so a fast loss may only thin the layer. ", "r²SCAN+rVV10": 1.18, "rev-vdW-DF2": 1.27, "optB88-vdW": 1.28}, {"member": "MeSO₃H [methanesulfonic acid]", "note": "CH₃O₃S* + H₂O → MeSO₃H + OH*. Another proposed path, which might be lower, came to nothing in DFT. A stretch of its way has no located saddle, and a higher one may lie there. Its cell is the wider one. The face has rearranged under the bound molecule, in that 1 of its W–O bonds parted. The binding includes that, and no barrier to it was searched for. The layer is crowded, in that its weakest molecule gains 2.0 eV less than a lone one in r²SCAN+rVV10. Any one molecule's loss can relieve that, so a fast loss may only thin the layer. ", "r²SCAN+rVV10": 0.58, "rev-vdW-DF2": 0.67, "optB88-vdW": 0.59}, {"member": "PhNMe₂ [N,N-dimethylaniline]", "note": "C₈H₁₀N* + H₂O → PhNMe₂ + OH*. Another proposed path, which might be lower, came to nothing in DFT. A stretch of its way has no located saddle, and a higher one may lie there. In r²SCAN+rVV10 its products lie 0.70 eV above that top, which can matter more to its rate. Its cell is the wider one. The layer is crowded, in that its weakest molecule gains 0.9 eV less than a lone one in r²SCAN+rVV10. Any one molecule's loss can relieve that, so a fast loss may only thin the layer. ", "r²SCAN+rVV10": 1.07, "rev-vdW-DF2": 1.13, "optB88-vdW": 1.08}, {"member": "SiMe₂(NMe₂)₂ [bis(dimethylamino)dimethylsilane]", "note": "C₄H₁₂NSi* + H₂O → C₄H₁₃NOSi + H*. In r²SCAN+rVV10 its products lie 0.56 eV above that top, which can matter more to its rate. Its cell is the wider one. The layer is crowded, in that its weakest molecule gains 0.4 eV less than a lone one in r²SCAN+rVV10. Any one molecule's loss can relieve that, so a fast loss may only thin the layer. ", "r²SCAN+rVV10": -0.08, "rev-vdW-DF2": 0.04, "optB88-vdW": 0.07}, {"member": "SiMe₂(nBu)(NMe₂) [butyl(dimethylamino)dimethylsilane]", "note": "C₈H₂₀NSi* + H₂O → SiMe₂(nBu)(NMe₂) + OH*. A stretch of its way has no located saddle, and a higher one may lie there. Its cell is the wider one. The layer is crowded, in that its weakest molecule gains 1.0 eV less than a lone one in r²SCAN+rVV10. Any one molecule's loss can relieve that, so a fast loss may only thin the layer. ", "rev-vdW-DF2": 0.6, "optB88-vdW": 0.57}, {"member": "SiMe₂(nOct)(NMe₂) [(dimethylamino)dimethyl(octyl)silane]", "note": "C₁₁H₂₆NSi* + H₂O → C₁₁H₂₇NOSi + H*. Another reaction is quicker, but mostly turns back (C₁₁H₂₆NSi* + H₂O → C₁₁H₂₇NSi + OH*). Its cell is the wider one. The layer is crowded, in that its weakest molecule gains 0.8 eV less than a lone one in r²SCAN+rVV10. Any one molecule's loss can relieve that, so a fast loss may only thin the layer. ", "r²SCAN+rVV10": 1.06, "rev-vdW-DF2": 1.14, "optB88-vdW": 1.15}, {"member": "SiMe₃(NEt₂) [(diethylamino)trimethylsilane]", "note": "C₇H₁₈NSi* + H₂O → SiMe₃(NEt₂) + OH*. Its cell is the wider one. The layer is crowded, in that its weakest molecule gains 0.3 eV less than a lone one in r²SCAN+rVV10. Any one molecule's loss can relieve that, so a fast loss may only thin the layer. ", "r²SCAN+rVV10": 0.67, "optB88-vdW": 0.58}, {"member": "SiMe₃(NHSiMe₃) [hexamethyldisilazane]", "note": "C₆H₁₈NSi₂* + H₂O → SiMe₃(NHSiMe₃) + OH*. A stretch of its way has no located saddle, and a higher one may lie there. Its cell is the wider one. The face has rearranged under the bound molecule, in that 1 of its W–N bonds parted. The binding includes that, and no barrier to it was searched for. The layer is crowded, in that its weakest molecule gains 0.3 eV less than a lone one in r²SCAN+rVV10. Any one molecule's loss can relieve that, so a fast loss may only thin the layer. Of the layer's molecules, 1 broke further as it was packed. Only the others were tried, and the best held of those where the better-held half has none. ", "r²SCAN+rVV10": 0.33, "rev-vdW-DF2": 0.23, "optB88-vdW": 0.03}, {"member": "SiMe₃(NMe₂) [(dimethylamino)trimethylsilane]", "note": "C₅H₁₄NSi* + H₂O → SiMe₃(NMe₂) + OH*. Its cell is the wider one. The layer is crowded, in that its weakest molecule gains 0.3 eV less than a lone one in r²SCAN+rVV10. Any one molecule's loss can relieve that, so a fast loss may only thin the layer. ", "r²SCAN+rVV10": 0.29, "rev-vdW-DF2": 0.3, "optB88-vdW": 0.22}, {"member": "SiMe₃(OMe) [methoxytrimethylsilane]", "note": "C₄H₁₁OSi* + H₂O → SiMe₃(OMe) + OH*. Its cell is the wider one. The layer is crowded, in that its weakest molecule gains 0.6 eV less than a lone one in r²SCAN+rVV10. Any one molecule's loss can relieve that, so a fast loss may only thin the layer. Of the layer's molecules, 1 broke further as it was packed. Only the others were tried, and the best held of those where the better-held half has none. ", "r²SCAN+rVV10": 0.15, "optB88-vdW": 0.21}, {"member": "SiPh(OMe)₃ [trimethoxy(phenyl)silane]", "note": "C₉H₁₃O₃Si* + H₂O → SiPh(OMe)₃ + OH*. A stretch of its way has no located saddle, and a higher one may lie there. In r²SCAN+rVV10 its products lie 2.18 eV above that top, which can matter more to its rate. Its cell is the wider one. The face has rearranged under the bound molecule, in that 1 of its W–O bonds parted. The binding includes that, and no barrier to it was searched for. The layer is crowded, in that its weakest molecule gains 0.8 eV less than a lone one in r²SCAN+rVV10. Any one molecule's loss can relieve that, so a fast loss may only thin the layer. Of the layer's molecules, 1 broke further as it was packed. Only the others were tried, and the best held of those where the better-held half has none.", "r²SCAN+rVV10": -0.04, "rev-vdW-DF2": 0.05, "optB88-vdW": 0.06}, {"member": "butanal", "note": "C₄H₇O* + H₂O → butanal + OH*. A stretch of its way has no located saddle, and a higher one may lie there. In r²SCAN+rVV10 its products lie 0.36 eV above that top, which can matter more to its rate. Its cell is the wider one. The layer is crowded, in that its weakest molecule gains 0.4 eV less than a lone one in r²SCAN+rVV10. Any one molecule's loss can relieve that, so a fast loss may only thin the layer. ", "r²SCAN+rVV10": 0.64, "optB88-vdW": 0.74}, {"member": "hexyne [3-hexyne]", "note": "C₆H₉* + H₂O → hexyne + OH*. Its cell is the wider one. The layer is crowded, in that its weakest molecule gains 1.1 eV less than a lone one in r²SCAN+rVV10. Any one molecule's loss can relieve that, so a fast loss may only thin the layer. ", "rev-vdW-DF2": -0.11, "optB88-vdW": -0.09}, {"member": "nPrCOOH [butanoic acid]", "note": "C₄H₇O* + H₂O → C₄H₈O + OH*. In r²SCAN+rVV10 its products lie 0.88 eV above that top, which can matter more to its rate. Its cell is the wider one. The layer is crowded, in that its weakest molecule gains 1.5 eV less than a lone one in r²SCAN+rVV10. Any one molecule's loss can relieve that, so a fast loss may only thin the layer. ", "r²SCAN+rVV10": -0.07, "rev-vdW-DF2": 0.06, "optB88-vdW": 0.06}, {"member": "pyrrole", "note": "C₄H₄N* + H₂O → pyrrole + OH*. In r²SCAN+rVV10 its products lie 0.25 eV above that top, which can matter more to its rate. Its cell is the wider one. The layer is crowded, in that its weakest molecule gains 1.8 eV less than a lone one in r²SCAN+rVV10. Any one molecule's loss can relieve that, so a fast loss may only thin the layer. ", "r²SCAN+rVV10": 0.21, "rev-vdW-DF2": 0.3, "optB88-vdW": 0.36}]}, {"quantity": "the fastest reaction's barrier from the bound molecule, in eV"}, {"quantity": "the fastest reaction's effective free-energy barrier G at 250 °C and 10 Pa, in eV, such that its rate for a site is (kT/h) exp(−G/kT)"}]}